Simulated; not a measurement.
{"fragment": "Si2H6", "formula": "Si2H6", "face": "tetragonal WSi₂(112)", "about": "Part of a network of reactions for the thermal atomic layer deposition of WSi2 on itself. The slab was cut from the crystal at rev-vdW-DF2's lattice (a = 3.226, c = 7.858 Å), and is 8.4 Å thick, with its lowest 57% of atoms held and Si outermost. In rev-vdW-DF2 it had the lowest surface energy of 19 endings of 9 low-index faces that aren't polar, each in its smallest cell, at chemical potentials midway between those of the film's equilibria with its two neighbouring solids. In rev-vdW-DF2's tests of this slab with Cl, CO and an adatom, a finer k-mesh than the energies' moved an energy of adsorption by up to 0.005 eV (0.3%), a wider cell (where the site was the same) by 0.04 eV (2.4%), and more held layers by 0.09 eV (5.5%), where the percentages are of those energies' mean size. Its outer atoms shift off their symmetric places, in patterns that lie within 0.02 eV a cell of one another. The film is taken to be this form of the crystal, though it may grow in another, or be amorphous.", "method": "Plane-wave PAW DFT. rev-vdW-DF2 made the structures and vibrations, from starts that learned potentials proposed, and r²SCAN+rVV10, optB88-vdW and RPBE are single points on those structures. optB88-vdW is close kin to rev-vdW-DF2, so their agreement shows little, and RPBE has no dispersion, so it binds large fragments too weakly. A star marks what is adsorbed. Each fragment is alone in its cell on a clean face, where a film that grows is crowded and rough. Energies are electronic, with no zero-point energy unless they say so. The slab is W24Si60, with its lowest 48 atoms held, in a cell of 1.24 nm² by 25 Å, with a dipole correction. Its k-mesh is 2×2 shifted for structures and 3×3 for energies, which are extrapolated from a Gaussian smearing of 0.2 eV. Each energy had a search for lower electronic states. rev-vdW-DF2's also tested for a magnet, and the other methods have spin only where it found one. Free molecules and solids were relaxed in rev-vdW-DF2 too, in cells and meshes of their own, and each method has one cutoff for them and the slab. Atoms count as bonded within 1.22 times the sum of their covalent radii plus 0.1 Å, and hollows of different stacking aren't told apart. Wavenumbers are with the slab held still, so by the reduced mass the stretch of a bond to one of its atoms is too low, by up to about half where that atom is much the lighter.", "search": "The learned potential PET-MAD relaxed 40 starts, which were made by bringing the free molecule down onto the face, so a form that lies behind a barrier isn't among them. It then tried 16 changes to the lowest. Another learned potential relaxed 96 more starts. DFT relaxed 5 of the proposed structures.", "known_errors": ["Against 9 binding energies of H, O and small molecules on Ru, Rh and Ir, derived from measurements, the mean absolute error was 0.33 eV (29% of the mean size) in rev-vdW-DF2, 0.49 (43%) in r²SCAN+rVV10, 0.33 (29%) in optB88-vdW and 0.29 (25%) in RPBE. In rev-vdW-DF2, all of them were too strong. RPBE's error is mostly that of NH₃ and two alkanes, which it binds too weakly or not at all. In rev-vdW-DF2, 7 differences between them of over 0.2 eV (0.61 on average) were 25% off, and 100% had the right sign. So rev-vdW-DF2 missed our pass mark (0.2 eV and 25%, with differences under 50% off and 85% right in sign). Trends between faces are barely tested. No measured case had a halogen, a precursor or a large ligand, or was on Mo or a compound.", "A random 75 early fragments were searched again, about three times as hard and from another seed. In rev-vdW-DF2 that found a state over 0.1 eV lower (3% of a mean formation energy) in 6 of them, by at most 0.8 eV. The larger ones among them had had about 50 to 65 starts on PET-MAD, where later ones have 112."], "adsorption_energy_eV": {"reaction": "Si2H6(g) → Si2H6*", "rev-vdW-DF2": -0.39, "r²SCAN+rVV10": -0.38, "optB88-vdW": -0.46, "RPBE": 0.2, "range": "0.66 eV, 185% of their mean size (0.08 eV without RPBE)", "signs": "differ, but only by RPBE's"}, "formation_energy_eV": {"reaction": "2 SiH4(g) → Si2H6* + H2(g)", "rev-vdW-DF2": -0.28, "r²SCAN+rVV10": -0.26, "optB88-vdW": -0.33, "RPBE": 0.32, "range": "0.65 eV, 218% of their mean size (0.07 eV without RPBE)", "signs": "differ, but only by RPBE's"}, "desorption": {"about": "Whole, by detailed balance with an ideal gas, assuming that every collision sticks with no barrier, on 15 sites a nm². It may react sooner. The adsorbate's atoms vibrate harmonically on a rigid slab, with imaginary modes and those under 50 cm⁻¹ raised to that, which understates the entropy of what is loosely bound.", "°C": [200, 300, 400], "rev-vdW-DF2_zero_point_change_on_adsorbing_eV": 0.02, "free_energy_of_adsorption_at_10_Pa_eV": {"rev-vdW-DF2": [0.7, 0.91, 1.12], "r²SCAN+rVV10": [0.71, 0.92, 1.13], "optB88-vdW": [0.62, 0.84, 1.05]}, "log10_rate_constant_per_s": {"rev-vdW-DF2": [11.4, 12.0, 12.3], "r²SCAN+rVV10": [11.5, 12.0, 12.4], "optB88-vdW": [10.6, 11.3, 11.8], "range": [0.9, 0.7, 0.6]}, "unbound_at_this_structure_or_too_weakly_bound_for_a_rate_in": ["RPBE"]}, "in_rev-vdW-DF2": {"bonded": "no bond to the slab", "bonds_to_the_slab_Å": "none, and the nearest contact is 3.04 Å", "own_bonds_Å": {"Si1–H2": 1.5, "Si1–H3": 1.5, "Si1–H4": 1.5, "Si1–Si5": 2.35, "Si5–H6": 1.5, "Si5–H7": 1.5, "Si5–H8": 1.5}, "bader_charge_e": -0.05, "bader_charges_e": {"Si1": 1.92, "H2": -0.65, "H3": -0.65, "H4": -0.65, "Si5": 1.93, "H6": -0.65, "H7": -0.65, "H8": -0.66}, "work_function_eV": {"clean": 4.63, "with_it": 4.61}, "largest_move_of_a_slab_atom_Å": 0.02, "wavenumbers_cm-1": "27 35 47 61 86 144 157 360 398 418 584 596 800 879 892 901 913 915 2122 2129 2132 2133 2138 2148", "structure_Å": "Si1 0.00 0.00 3.24; H2 -0.99 -1.11 3.03; H3 0.62 -0.18 4.59; H4 1.08 -0.13 2.21; Si5 -1.07 2.09 3.16; H6 -1.65 2.40 4.50; H7 -0.09 3.16 2.81; H8 -2.19 2.13 2.16"}, "run_times": ["a search for a fragment's poses with the learned potential PET-MAD (92 atoms): 310 s on 16 vCPUs (AMD EPYC).", "relaxations with a learned potential, and not DFT (92 atoms): 10 s on one shared H100.", "rev-vdW-DF2 relaxation of a slab, 6 runs (84 to 92 atoms): 26 to 240 s each on 16 vCPUs (AMD EPYC).", "rev-vdW-DF2 single point on a slab, with a search for lower electronic states, 3 runs (84 to 92 atoms): 16 to 255 s each on 16 vCPUs (AMD EPYC).", "r²SCAN+rVV10 single point on a slab, with a search for lower electronic states, 2 runs (84 to 92 atoms): 82 to 149 s each on 16 vCPUs (AMD EPYC).", "optB88-vdW single point on a slab, with a search for lower electronic states, 2 runs (84 to 92 atoms): 29 to 53 s each on 16 vCPUs (AMD EPYC).", "RPBE single point on a slab, with a search for lower electronic states, 2 runs (84 to 92 atoms): 19 to 42 s each on 16 vCPUs (AMD EPYC).", "rev-vdW-DF2 force constants of an adsorbate by finite differences in the DFT code, 2 runs (92 atoms): 294 to 322 s each on 16 vCPUs (AMD EPYC)."]}